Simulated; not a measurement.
{"formula": "C27H41NO8S", "space_group": "P1", "property": "relaxed structure and formation energy", "method": {"name": "r²SCAN+rVV10", "program": "dft", "known_error": "On molecular and organic crystals with hydrogen in our tests, none with a Hubbard U, it put 14 formation energies 0.1 eV per atom below their measured enthalpies, and made volumes 5% too small, on average. Its competing phases and elements may have used any of our builds. Put on one zero, their energies agreed within 0.13 meV per atom in nine of ten, but about one magnetic run in fifty ended in another state."}, "notes": ["The hull is built from a list of measured and predicted phases of these elements, in the same method. Most of those were relaxed by a learned potential and then loosely by DFT, which in a few left the potential's cell as it was.", "The formation energy leaves out zero-point energy, which matters with so much hydrogen, and in our tests those of compounds rich in N–H bonds lay 0.06 to 0.19 eV per atom below their measured enthalpies.", "The cohesive energy is relative to free atoms, and not to free molecules.", "An organic compound can lie far above the hull and still keep, since its bonds change only over high barriers.", "The groups are judged by their atoms' distances, and leave out bonds to metals.", "A label such as C1 counts that element's sites, in the structure's order.", "The formation energy is relative to graphite, H₂ molecules, O₂ molecules, N₂ molecules and orthorhombic S₈.", "Our list of phases has no other structure of this formula, so none was compared.", "In a crystal of molecules, the gap in r²SCAN+rVV10 was typically 35 to 45% narrower than by G₀W₀ in our tests."], "caution": "Some of these results are doubtful; see the notes after them.", "values": {"formation_energy_eV_per_atom": -0.278, "energy_above_hull_meV_per_atom": 164, "cohesive_energy_eV_per_atom": 4.57, "band_gap_eV": 3.71, "gap_is_direct": true, "least_direct_gap_eV": 3.71, "density_g_per_cm3": 1.34, "volume_Å3_per_atom": 8.57, "magnetic_order": "none", "covalent_groups_of_non_metals_per_formula_unit": {"C27H41NO8S": 1}, "dimensions_of_bonding": 0, "is_polar": true, "nearest_neighbours_Å": {"H–N": 1.02, "C–H": 1.08, "C–O": 1.21, "C–C": 1.34, "O–S": 1.49}, "neighbours": {"C1, C15 and C18": "1 H at 1.09 to 1.10 Å, 1 O at 1.42 to 1.43 Å and 2 C at 1.52 to 1.54 Å", "C2": "3 C (2 at 1.52 and 1 at 1.53 Å) and 1 S at 1.86 Å", "C3, C5, C12, C14, C16, C20, C21 and C25": "3 H at 1.09 Å and 1 C at 1.51 to 1.53 Å", "C4": "3 C (2 at 1.40 and 1 at 1.46 Å)", "C6, C7, C8, C10, C23, C26 and C27": "1 H at 1.08 to 1.09 Å and 2 C at 1.34 to 1.49 Å (C–C–C 119 to 127°)", "C9": "2 O at 1.21 and 1.32 Å (125° apart) and 1 C at 1.52 Å", "C11": "2 H at 1.09 and 1.10 Å (107° apart) and 2 C at 1.49 and 1.52 Å (C–C–C 114°)", "C13": "3 H (1 at 1.08 and 2 at 1.09 Å) and 1 O at 1.45 Å", "C17": "2 O at 1.43 Å and 2 C at 1.51 and 1.52 Å", "C19": "1 O at 1.49 Å and 3 C (1 at 1.51 and 2 at 1.52 Å)", "C22": "3 O (1 at 1.21, 1 at 1.32 and 1 at 1.35 Å)", "C24": "1 H at 1.09 Å, 1 N at 1.45 Å and 2 C at 1.52 and 1.53 Å", "H1, H2, H3, H4, H5, H6, H7, H8, H9, H10, H11, H12, H13, H14, H15, H16, H17, H18, H19, H20, H21, H22, H23, H24, H25, H26, H27, H28, H29, H30, H31, H32, H33, H35, H36, H37, H38, H39, H40 and H41": "1 C at 1.08 to 1.10 Å", "H34": "1 N at 1.02 Å, facing 1 O at 1.95 Å (N–H···O 163°)", "O1, O3, O5 and O6": "2 C at 1.32 to 1.45 Å (107 to 116° apart)", "O2 and O8": "1 C at 1.21 Å", "O4": "2 C at 1.32 and 1.49 Å (121° apart)", "O7": "1 S at 1.49 Å", "N": "1 H at 1.02 Å, 1 C at 1.45 Å and 1 S at 1.66 Å (C–N–S 120°)", "S": "1 O at 1.49 Å, 1 N at 1.66 Å (O–S–N 112°) and 1 C at 1.86 Å"}, "lowest_mixture_of_other_formulas": [{"formula": "CH4", "space_group": "I-43m", "share_of_atoms": 0.337, "formation_energy_eV_per_atom": -0.258, "structure_is_from": "the Materials Project"}, {"formula": "H2O", "space_group": "R-3", "share_of_atoms": 0.308, "formation_energy_eV_per_atom": -1.067, "structure_is_from": "the Materials Project"}, {"formula": "C", "share_of_atoms": 0.279}, {"formula": "(NH4)2S", "space_group": "Fm-3m", "share_of_atoms": 0.053, "formation_energy_eV_per_atom": -0.377, "structure_is_from": "OQMD"}, {"formula": "(NH4)2S5", "space_group": "P2_1/c", "share_of_atoms": 0.024, "formation_energy_eV_per_atom": -0.3, "structure_is_from": "the Materials Project"}], "energy_above_that_mixture_meV_per_atom": 164}, "structure": {"cell": {"a": 5.961, "b": 9.18, "c": 13.043, "alpha": 90.05, "beta": 98.72, "gamma": 108.33}, "sites": [["C", "1a", 0, 0, 0], ["C", "1a", 0.0226, 0.513, 0.9809], ["C", "1a", 0.1118, 0.4627, 0.0858], ["C", "1a", 0.1404, 0.3085, 0.5278], ["C", "1a", 0.1955, 0.668, 0.9591], ["C", "1a", 0.1484, 0.3711, 0.3475], ["C", "1a", 0.2237, 0.2417, 0.6217], ["C", "1a", 0.2304, 0.305, 0.4349], ["C", "1a", 0.254, 0.0952, 0.046], ["C", "1a", 0.325, 0.1304, 0.6265], ["C", "1a", 0.402, 0.067, 0.726], ["C", "1a", 0.3941, 0.6659, 0.7101], ["C", "1a", 0.5179, 0.236, 0.1898], ["C", "1a", 0.5427, 0.7171, 0.3028], ["C", "1a", 0.6335, 0.0287, 0.7288], ["C", "1a", 0.6142, 0.9808, 0.3793], ["C", "1a", 0.6377, 0.7787, 0.7013], ["C", "1a", 0.7065, 0.9617, 0.832], ["C", "1a", 0.7169, 0.8785, 0.3225], ["C", "1a", 0.7683, 0.519, 0.9723], ["C", "1a", 0.7812, 0.7085, 0.6428], ["C", "1a", 0.8506, 0.9086, 0.1528], ["C", "1a", 0.8869, 0.4489, 0.4431], ["C", "1a", 0.9226, 0.0729, 0.9006], ["C", "1a", 0.9615, 0.8841, 0.3792], ["C", "1a", 0.9669, 0.3816, 0.5304], ["C", "1a", 0.9777, 0.4445, 0.3514], ["H", "1a", -0.0066, 0.3528, 0.1053], ["H", "1a", 0.0722, 0.0982, 0.857], ["H", "1a", 0.0312, 0.8021, 0.3455], ["H", "1a", 0.087, 0.9998, 0.3785], ["H", "1a", 0.1241, 0.714, 0.8889], ["H", "1a", 0.1244, 0.5506, 0.1448], ["H", "1a", 0.2217, 0.7485, 0.025], ["H", "1a", 0.194, 0.2873, 0.6937], ["H", "1a", 0.2207, 0.3683, 0.2764], ["H", "1a", 0.2907, 0.4529, 0.0878], ["H", "1a", 0.2624, 0.9614, 0.7406], ["H", "1a", 0.3704, 0.659, 0.9504], ["H", "1a", 0.295, 0.7169, 0.7548], ["H", "1a", 0.2896, 0.6316, 0.6329], ["H", "1a", 0.3701, 0.253, 0.4326], ["H", "1a", 0.3497, 0.0785, 0.5558], ["H", "1a", 0.4263, 0.1493, 0.7908], ["H", "1a", 0.3708, 0.7203, 0.2617], ["H", "1a", 0.4445, 0.9823, 0.3349], ["H", "1a", 0.4139, 0.5633, 0.7474], ["H", "1a", 0.5099, 0.2546, 0.2711], ["H", "1a", 0.5665, 0.3449, 0.1521], ["H", "1a", 0.5122, 0.6654, 0.3769], ["H", "1a", 0.5545, 0.9243, 0.875], ["H", "1a", 0.5837, 0.9369, 0.4555], ["H", "1a", 0.6447, 0.1752, 0.1819], ["H", "1a", 0.611, 0.645, 0.2578], ["H", "1a", 0.6405, 0.408, 0.9846], ["H", "1a", 0.7106, 0.5557, 0.8961], ["H", "1a", 0.7388, 0.0978, 0.3908], ["H", "1a", 0.6789, 0.6656, 0.5661], ["H", "1a", 0.7759, 0.1316, 0.7136], ["H", "1a", 0.7657, 0.6025, 0.0317], ["H", "1a", 0.7292, 0.2068, 0.9526], ["H", "1a", 0.7539, 0.5057, 0.4467], ["H", "1a", 0.8157, 0.6124, 0.6841], ["H", "1a", 0.898, 0.3863, 0.6024], ["H", "1a", 0.9503, 0.7947, 0.634], ["H", "1a", 0.919, 0.5001, 0.2839], ["H", "1a", 0.9462, 0.8586, 0.46], ["H", "1a", 1.0004, 0.8844, 0.9806], ["O", "1a", 0.2789, 0.143, 0.1441], ["O", "1a", 0.4143, 0.1241, 0.9946], ["O", "1a", 0.6125, 0.9126, 0.6515], ["O", "1a", 0.7367, 0.9507, 0.2205], ["O", "1a", 0.7735, 0.8345, 0.8018], ["O", "1a", 0.8358, 0.9954, 0.0696], ["O", "1a", 0.8935, 0.414, 0.7819], ["O", "1a", 0.9502, 0.8119, 0.1595], ["N", "1a", 0.8853, 0.216, 0.9265], ["S", "1a", 0.0339, 0.3774, 0.8771]], "relaxed_in": "r²SCAN+rVV10", "before_relaxation": {"source": "a measured one from the Crystallography Open Database", "space_group": "P1", "cell": {"a": 6.186, "b": 9.556, "c": 13.169, "alpha": 91.97, "beta": 99.62, "gamma": 106.43}, "sites": [["C", "1a", 0, 0, 0], ["C", "1a", 0.0028, 0.4921, 0.982], ["C", "1a", 0.1006, 0.4568, 0.0867], ["C", "1a", 0.1421, 0.2928, 0.5358], ["C", "1a", 0.1522, 0.6362, 0.9551], ["C", "1a", 0.1562, 0.3615, 0.3637], ["C", "1a", 0.2215, 0.2249, 0.6266], ["C", "1a", 0.2331, 0.296, 0.448], ["C", "1a", 0.2413, 0.0905, 0.0454], ["C", "1a", 0.3288, 0.13, 0.6339], ["C", "1a", 0.4052, 0.0666, 0.7326], ["C", "1a", 0.4277, 0.6537, 0.7107], ["C", "1a", 0.5075, 0.2222, 0.1907], ["C", "1a", 0.585, 0.7096, 0.2816], ["C", "1a", 0.6129, 0.0152, 0.736], ["C", "1a", 0.6177, 0.9525, 0.373], ["C", "1a", 0.636, 0.7786, 0.7081], ["C", "1a", 0.6938, 0.9596, 0.8379], ["C", "1a", 0.7306, 0.8639, 0.3123], ["C", "1a", 0.7591, 0.498, 0.9733], ["C", "1a", 0.7921, 0.7358, 0.6501], ["C", "1a", 0.8647, 0.9079, 0.1486], ["C", "1a", 0.9034, 0.4331, 0.455], ["C", "1a", 0.9086, 0.0672, 0.9037], ["C", "1a", 0.9644, 0.8713, 0.3716], ["C", "1a", 0.975, 0.3625, 0.5378], ["C", "1a", 0.9917, 0.4316, 0.3673], ["H", "1a", 0.0077, 0.3637, 0.1018], ["H", "1a", 0.0279, 0.0872, 0.8612], ["H", "1a", 0.0393, 0.8219, 0.3304], ["H", "1a", 0.0541, 0.9719, 0.3876], ["H", "1a", 0.0901, 0.6563, 0.8872], ["H", "1a", 0.1027, 0.5313, 0.138], ["H", "1a", 0.1561, 0.7135, 0.0045], ["H", "1a", 0.1882, 0.2561, 0.6882], ["H", "1a", 0.2161, 0.3584, 0.3037], ["H", "1a", 0.2542, 0.4527, 0.0874], ["H", "1a", 0.2793, 0.9847, 0.7436], ["H", "1a", 0.3049, 0.6301, 0.9564], ["H", "1a", 0.3285, 0.6859, 0.7488], ["H", "1a", 0.348, 0.6194, 0.6414], ["H", "1a", 0.3495, 0.2529, 0.4452], ["H", "1a", 0.3639, 0.0962, 0.5735], ["H", "1a", 0.4353, 0.1404, 0.7897], ["H", "1a", 0.4372, 0.7097, 0.2449], ["H", "1a", 0.469, 0.9473, 0.3346], ["H", "1a", 0.4728, 0.5757, 0.7437], ["H", "1a", 0.514, 0.2481, 0.2625], ["H", "1a", 0.5496, 0.3097, 0.1557], ["H", "1a", 0.5669, 0.6581, 0.3424], ["H", "1a", 0.5695, 0.9342, 0.8776], ["H", "1a", 0.6019, 0.9132, 0.4384], ["H", "1a", 0.612, 0.1662, 0.1844], ["H", "1a", 0.6573, 0.6621, 0.2379], ["H", "1a", 0.6642, 0.4059, 0.9888], ["H", "1a", 0.7035, 0.5172, 0.9042], ["H", "1a", 0.7109, 0.0527, 0.3843], ["H", "1a", 0.7161, 0.7052, 0.5798], ["H", "1a", 0.7384, 0.0952, 0.7201], ["H", "1a", 0.7546, 0.5746, 0.0213], ["H", "1a", 0.7824, 0.2121, 0.9727], ["H", "1a", 0.7944, 0.482, 0.4592], ["H", "1a", 0.8372, 0.6563, 0.6808], ["H", "1a", 0.9092, 0.3616, 0.5964], ["H", "1a", 0.9255, 0.8176, 0.6515], ["H", "1a", 0.9415, 0.4773, 0.3107], ["H", "1a", 0.9487, 0.8248, 0.4345], ["H", "1a", 0.9978, 0.8994, 0.9813], ["O", "1a", 0.2759, 0.1356, 0.1445], ["O", "1a", 0.3907, 0.1176, 0.994], ["O", "1a", 0.5694, 0.8928, 0.6628], ["O", "1a", 0.7517, 0.944, 0.2186], ["O", "1a", 0.7546, 0.8326, 0.8107], ["O", "1a", 0.8493, 0.9996, 0.0737], ["O", "1a", 0.8796, 0.3833, 0.7862], ["O", "1a", 0.966, 0.8182, 0.1519], ["N", "1a", 0.8745, 0.2069, 0.9315], ["S", "1a", 0.0142, 0.355, 0.883]]}}, "measured": ["Measured at an unlisted temperature: a = 6.186 Å, b = 9.556 Å, c = 13.169 Å, α = 91.97°, β = 99.62° and γ = 106.43° (Hjelmgaard et al., Organic letters, 2008; COD 1504532). The relaxed volume is 8.8% smaller. In the measured cell, the relaxed fractional coordinates put the farthest atom 0.62 Å from its measured place. One C atom's 2 nearest C in the measured crystal lie at a mean of 1.48 Å, and in the relaxed one the same atoms lie at a mean of 1.51 Å. Either the calculation or the measurement may be at fault, since published coordinates are often much less sure than the cell."], "notes_on_the_results": {"notes": ["DFT reaches this structure both by itself and after a learned potential has taken the relaxation's first steps. No distortion of lower symmetry was looked for, except any that an order of spins or orbitals brings, so the crystal may be unstable against one.", "The crystal's relaxation moved far from the starting structure.", "Its volume ends 9% smaller than in the measured structure from which it began. The calculation leaves out thermal and zero-point expansion.", "The strongest bonds, judged by their lengths, form separate C₂₇H₄₁O₈NS groups, and the shortest contact between those is H–O at 1.95 Å. Between atoms other than H it is O–N at 2.94 Å.", "No moments survive from a start with parallel spins.", "The band gap is direct, at the zone-boundary point k = (0.5, −0.5, 0). The conduction bands are as low at the zone-boundary point k = (−0.5, 0.5, 0.5), to within 0.01 eV. Here k is in the reciprocal axes of the conventional cell."]}, "run_times": {"relaxation_and_ground_state": ["The learned potential PET-MAD, first guess at the structure, which DFT may not use (78 atoms): 60 s on 4 vCPUs (Intel Xeon).", "r²SCAN+rVV10 single point, 2 runs (78 atoms, 16 k-points, spin-polarised): 24 to 31 s each on 16 vCPUs (AMD EPYC).", "r²SCAN+rVV10 relaxation, 4 runs (78 atoms): from 9 s (12 k-points, 2 steps) to 45 s (72 k-points, 2 steps) on 16 vCPUs (AMD EPYC), summing to 2.1 min.", "r²SCAN+rVV10 single point with band energies, 2 runs (78 atoms, 16 k-points): 34 s (bands at 34 k-points) and 55 s (bands at 88 k-points) on 16 vCPUs (AMD EPYC).", "Together these used 77 vCPU-minutes."]}}